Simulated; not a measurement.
{"formula": "Ca2CrF8", "space_group": "P-1", "property": "refractive index and optical absorption", "method": {"name": "r²SCAN+U by independent particles, moved to HSE06's gap, without excitons, local fields, phonons or spin–orbit coupling", "program": "dft", "known_error": "We have no test on magnets, and in our tests on 54 other crystals with direct gaps over 1.2 eV, it missed the refractive index measured below the gap by 3% on average."}, "notes": ["The onsets share the error of HSE06's gap. In our tests on 44 magnetic insulators of 3d metals, HSE06 missed the measured gap, mostly an edge of absorption, by 0.7 eV on average, and was usually too wide.", "Coordinates of k are in the reciprocal axes of the conventional cell.", "The remaining notes are on the crystal's structure and ground state.", "The crystal's structure is within 0.1 Å of space group C2/m.", "In our tests on five chlorides and bromides, the gap in r²SCAN with a U was up to 1.5 eV too narrow. We have tested no fluoride, whose gap may be several eV too narrow.", "r²SCAN+U can choose the wrong magnetic order, or give one to a crystal that really has none.", "With a U, an order of the d orbitals can distort a crystal far more than it really does."], "caution": "Some of these results are doubtful; see the notes after them.", "values": {"refractive_index_at_long_wavelengths": 1.56, "electronic_permittivity": 2.44, "refractive_index_at_589_nm": 1.59, "refractive_index_at_589_nm_by_polarisation": {"at 43° from c": 1.51, "at 47° from b": 1.59, "at 36° from a": 1.66}, "birefringence_at_long_wavelengths": 0.121, "birefringence_at_589_nm": 0.145, "abbe_number": 26, "onset_of_direct_absorption_at_1_per_μm_eV": 3.16, "onset_above_band_gap_eV": 0.01, "onset_of_direct_absorption_at_10_per_μm_eV": 5.09, "direct_absorption_at_589_nm_per_μm": 0, "efficiency_of_an_ideal_solar_cell_0.5_μm_thick_by_direct_absorption_percent": 1.5}, "structure": {"cell": {"a": 4.484, "b": 5.907, "c": 5.937, "alpha": 74.55, "beta": 74.68, "gamma": 73.93}, "sites": [["Ca", "2i", 0.3591, 0.336, 0.3458], ["Cr", "1a", 0, 0, 0], ["F", "2i", 0.1909, 0.5879, 0.5977], ["F", "2i", 0.2347, 0.1214, 0.1144], ["F", "2i", 0.257, 0.6982, 0.0554], ["F", "2i", 0.2585, 0.0472, 0.6924]], "relaxed_in": "r²SCAN+U (U = 1 eV on Cr)", "starting_structure": "a guess, made by putting other elements into another crystal's structure, and relaxing or resizing it with learned potentials"}, "ground_state": {"method": "r²SCAN+U", "program": "dft", "energy_above_hull_meV_per_atom": 0, "magnetic_order": "ferromagnetic", "kind_of_order_is_decided_in_this_method": false}, "notes_on_the_results": {"notes": ["Every transition is moved up by 1.99 eV, which makes the least direct gap 3.16 eV, as in HSE06. That is also its band gap.", "The transition across r²SCAN+U's least direct gap, at a point near k = (0.25, −0.04, 0.48), is weak: its Kane energy 2|p|²/m is 0.02 eV, as a mean over polarisations. No transition at that point up to 3.0 eV higher has a mean Kane energy of 1 eV.", "Some polarisation reaches 1 per μm at 3.16 eV, and each has done so by 4.03 eV. But they don't all reach it at once until 4.22 eV.", "Up to 10 eV, the mean ε₂, smoothed by 0.1 eV, has 6 peaks, of which the lowest in energy and the most prominent are 0.42 at 4.2 eV, 0.94 at 5.7 eV, 2.0 at 8.5 eV and 2.2 at 9.4 eV.", "Sunlight (AM1.5G) offers 1.2 mA/cm² above the band gap of 3.16 eV, of which a film 500 nm thick on a mirror, with no reflection at its front, absorbs 0.6. With only the radiative loss of a perfect absorber with that gap, a film's efficiency would be 1.5%. That is as uncertain as the absorption near the edge.", "The shift exceeds the gap that it corrects, so the strength of the absorption near the edge is uncertain. Where that absorption is strong, the index is uncertain too, even at long wavelengths. In a magnet one shift for all transitions is crude, and those within an ion's own shell, which colour many such crystals, are missing.", "The remaining notes are on the crystal's structure and ground state.", "The crystal's relaxation began in space group C2/m with 11 atoms in the primitive cell, and didn't keep that symmetry.", "The magnetic order is undecided, since the lowest states are too close to rank with confidence."]}, "run_times": {"this_property": ["HSE06 single point with band energies (11 atoms, 60 k-points, bands at 8 k-points, spin-polarised): 59 s on 16 vCPUs (AMD EPYC).", "r²SCAN+U single point with independent-particle optics, 2 runs (11 atoms, 280 k-points, spin-polarised): 44 s (1 k-point for the optics, 30 empty bands) and 4.4 min (47 empty bands, k·p interpolation between the k-points) on 16 vCPUs (AMD EPYC).", "Together these used 98 vCPU-minutes."]}}